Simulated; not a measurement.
{"formula": "K2NaYF6", "space_group": "Fm-3m", "property": "band gap under pressure", "method": {"name": "r²SCAN, from cells of slightly less and more volume with the shape and atoms relaxed, at 0 K", "program": "dft", "known_error": "In our tests of r²SCAN on nine mostly stiff crystals without moments, the gap's dE/d ln V was on average 1.0 eV from the measured one and its dE/dP 7 meV per GPa, though a soft crystal's error per GPa can be many times that."}, "notes": ["The remaining notes are on the crystal's structure and ground state.", "The gap of a halide in r²SCAN is typically 25 to 35% too narrow, by our tests."], "values": {"gap_slope_with_pressure_meV_per_GPa": 104, "gap_slope_with_log_volume_eV": -4.4, "least_direct_gap_slope_with_log_volume_eV": -4.4, "hydrostatic_bulk_modulus_GPa": 42.2}, "structure": {"cell": {"a": 8.727}, "sites": [["K", "8c", 0.25, 0.25, 0.25], ["Na", "4a", 0, 0, 0], ["Y", "4b", 0.5, 0.5, 0.5], ["F", "24e", 0.2536, 0, 0]], "relaxed_in": "r²SCAN", "starting_structure": "a calculated one from the Materials Project"}, "ground_state": {"method": "r²SCAN", "program": "dft", "energy_above_hull_meV_per_atom": 50, "band_gap_eV": 7.34, "magnetic_order": "none"}, "notes_on_the_results": {"notes": ["With 2% less and more volume (steps of 0.02 in ln V), and the shape and atoms relaxed, the pressure changes by +0.89 and −0.79 GPa, which is a bulk modulus of 42.2 GPa.", "The r²SCAN gap changes by +89 meV when squeezed and by −87 meV when stretched, so dE/d ln V is −4.40 eV and dE/dP is 104.1 meV per GPa.", "The gap stays direct, so the least direct gap has nearly the same slope."]}, "run_times": {"this_property": ["r²SCAN relaxation in a fixed cell (10 atoms, 6×6×6 k-mesh, 1 step): 4 s on 4 vCPUs (AMD EPYC 9R45).", "r²SCAN relaxation in a fixed cell, 2 runs (10 atoms, 6×6×6 k-mesh, 3 steps): 11 s each on 4 vCPUs (AMD EPYC).", "r²SCAN single point with band energies, 3 runs (10 atoms, 4×4×4 k-mesh, bands at 22 k-points): 6 s each on 4 vCPUs (AMD EPYC), summing to 18 s.", "Together these used 2.9 vCPU-minutes."]}}